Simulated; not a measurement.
{"formula": "SrCu7F12", "space_group": "Im-3", "property": "relaxed structure and formation energy", "method": {"name": "r²SCAN", "program": "dft", "known_error": "On oxides and halides in our tests, it missed measured formation enthalpies by 0.07 eV per atom and volumes by 1% on average. Its competing phases and elements may have used any of our builds. Put on one zero, their energies agreed within 0.13 meV per atom in nine of ten, but about one magnetic run in fifty ended in another state."}, "notes": ["A learned potential took the relaxation's first steps, and DFT finished it. No distortion of lower symmetry was looked for, except any that an order of spins or orbitals brings, so the crystal may be unstable against one.", "The hull is built from a list of measured and predicted phases of these elements, in the same method. Most of those were relaxed by a learned potential and then loosely by DFT, which in a few left the potential's cell as it was.", "In our tests the cohesive energies of 22 transition metals missed by 0.4 eV per atom on average, and a compound carries its elements' errors in proportion.", "The states at the Fermi level are averaged over about 0.1 eV.", "A label such as Cu1 counts that element's sites, in the structure's order.", "The formation energy is relative to fcc Sr (ferromagnetic in r²SCAN, unlike the real metal; the moments lower that metal by about 8 meV per Sr atom), fcc Cu and F₂ molecules.", "Our list of phases has no other structure of this formula, so none was compared.", "Without a U, r²SCAN can turn an insulating oxide or halide with moments into a metal.", "r²SCAN can give a metal moments that are too large, or that the real one lacks, and can choose the wrong order."], "caution": "Some of these results are doubtful; see the notes after them.", "values": {"formation_energy_eV_per_atom": -1.893, "energy_above_hull_meV_per_atom": 124, "cohesive_energy_eV_per_atom": 3.87, "band_gap_eV": 0.0, "states_at_fermi_level_per_eV_per_atom": 0.71, "unenhanced_sommerfeld_coefficient_mJ_per_K2_per_mol_of_atoms": 1.66, "density_g_per_cm3": 5.32, "volume_Å3_per_atom": 11.86, "magnetic_order": "ferromagnetic", "kind_of_order_is_decided_in_this_method": true, "net_moment_μB_per_formula_unit": 3.0, "dimensions_of_bonding": 3, "is_polar": false, "nearest_neighbours_Å": {"Cu–F": 2.03, "Sr–F": 2.7}, "neighbours": {"Sr": "12 F at 2.70 Å [SrF₁₂ icosahedron]", "Cu1": "4 F at 2.03 Å [CuF₄ square, angles 81 to 99°]", "Cu2": "6 F at 2.09 Å [CuF₆ octahedron]", "F": "3 Cu (1 at 2.03 and 2 at 2.09 Å) and 1 Sr at 2.70 Å"}, "shortest_distances_of_other_pairs_Å": {"Sr–Cu": 3.38, "Cu–Cu": 3.38}, "lowest_mixture_of_other_formulas": [{"formula": "CuF2", "space_group": "P2_1/c", "share_of_atoms": 0.6, "formation_energy_eV_per_atom": -1.833, "structure_is_from": "the Materials Project"}, {"formula": "SrCuF4", "space_group": "I4/mcm", "share_of_atoms": 0.3, "formation_energy_eV_per_atom": -3.055, "structure_is_from": "the Materials Project"}, {"formula": "Cu", "share_of_atoms": 0.1}], "energy_above_that_mixture_meV_per_atom": 124}, "structure": {"cell": {"a": 7.8}, "sites": [["Sr", "2a", 0, 0, 0], ["Cu", "6b", 0, 0.5, 0.5], ["Cu", "8c", 0.25, 0.25, 0.25], ["F", "24g", 0, 0.169, 0.3022]], "relaxed_in": "r²SCAN", "before_relaxation": {"source": "a calculated one from the Alexandria database", "space_group": "Im-3", "cell": {"a": 7.917}, "sites": [["Sr", "2a", 0, 0, 0], ["Cu", "6b", 0, 0.5, 0.5], ["Cu", "8c", 0.25, 0.25, 0.25], ["F", "24g", 0, 0.1681, 0.3022]]}}, "notes_on_the_results": {"notes": ["Through its 12 F, Sr shares faces with 8 Cu, and edges with 6 Cu. Through its 4 F, Cu1 shares edges with 2 Sr, and corners with 8 Cu (Cu–F–Cu 110°). Through its 6 F, Cu2 shares faces with 2 Sr, and corners with 12 Cu (Cu–F–Cu 110 to 138°).", "The Cu ions lie on a symmetry axis and, by a rough count from the net moment, may have their d level partly filled. Uniform strains that split it led to no clearly lower state, but no run started from a Jahn–Teller distortion that alternates from ion to ion. So r²SCAN could have missed a gap that needs such a distortion, or an order of the orbitals or charges.", "Its Fermi level lies about 0.3 eV below a gap of about 0.6 eV, with 3 holes between them for every 20 atoms."]}, "run_times": {"relaxation_and_ground_state": ["The learned potential PET-MAD, first guess at the structure, which DFT may not use (20 atoms): 13 s on 4 vCPUs (AMD EPYC).", "r²SCAN single point, 5 runs (20 atoms): from 8 s (5×5×5 k-mesh, light settings) to 15 s (108 k-points, spin-polarised, light settings) on 4 vCPUs, summing to 58 s.", "r²SCAN single point, 17 runs (spin-polarised): from 8 s (20 atoms, 5×5×5 k-mesh, light settings) to 60 s (40 atoms, 108 k-points, light settings) on 16 vCPUs, summing to 7.0 min.", "r²SCAN relaxation (20 atoms, 6×6×6 k-mesh, spin-polarised, 4 steps): 18 s on 16 vCPUs (Intel Xeon).", "r²SCAN single point, 2 runs (40 atoms, 54 k-points, spin-polarised, light settings): 34 to 63 s each on 16 vCPUs (Intel Xeon).", "r²SCAN single point with band energies, 2 runs (20 atoms, 8×8×8 k-mesh, spin-polarised): 25 s (bands at 2 k-points) and 32 s (bands at 57 k-points) on 16 vCPUs (Intel Xeon).", "Together these used 2.7 vCPU-hours."]}}